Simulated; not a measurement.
{"formula": "C12H11CuIN3O", "space_group": "P-1", "property": "orbital make-up of the electronic states", "method": {"name": "r²SCAN+rVV10, with Löwdin's projections of the states", "program": "our DFT code", "known_error": "In our tests on 61 crystals, our DFT code and VASP agreed within 0.05 eV on a centre and 1 point on a share nine times in ten, but another choice of orbitals often changes a share by 10 to 60% of itself, and typically moves a centre by 0.1 eV, or by 0.3 for an early metal's d and 0.7 for a metal's p."}, "notes": ["Our DFT code projects the states on free atoms' orbitals, made orthogonal by Löwdin's method, and our own script averages over energy, so counts and shares are approximate.", "A shell's centre is the mean energy of the middle 80% of its filled states, over all its element's atoms, and its marks are the means around their 10% and 90% points. Its count includes its share of the bonds, so a formally empty shell has one too.", "Energies are from the valence-band top, and states are counted down to −12 eV. A shell may have gaps between its marks, so its centre is a mean and needn't be a level. Weight in a distant band can pull a mark far out, and the centre too.", "The shares of the highest filled and the lowest empty state are means over any states that are degenerate with them. Those within 0.3 eV can differ, since a flatter band nearby can outweigh that state.", "The rest of the states lies in shells that aren't named, such as most elements' outer s, or in no orbital, as between the atoms. Most metals' empty p shells aren't projected on, so their neighbours' counts and shares take in part of that weight.", "These states are calculated without spin–orbit coupling, which would split I 5p.", "The remaining notes are on the crystal's structure and ground state.", "r²SCAN binds monovalent Cu in halides too weakly against divalent Cu and the metal, by 0.3 to 0.5 eV for each Cu atom in our tests against measurement. So it makes the real CuCl, CuBr and CuI unstable, and halides with less Cu too stable.", "r²SCAN+rVV10 puts Cu's and Ag's filled d levels too high, so such a compound's gap is typically 0.6 to 1.1 eV too narrow, and can close."], "caution": "Some of these results are doubtful; see the notes after them.", "values": {"filled_shells": {"Cu 3d": {"electrons_per_atom": 9.8, "centre_eV": -0.97, "lower_mark_eV": -3.0, "upper_mark_eV": -0.1}, "C 2p": {"electrons_per_atom": 2.5, "centre_eV": -6.41, "lower_mark_eV": -9.7, "upper_mark_eV": -2.9}, "O 2p": {"electrons_per_atom": 4.6, "centre_eV": -4.96, "lower_mark_eV": -8.1, "upper_mark_eV": -2.6}, "N 2p": {"electrons_per_atom": 3.1, "centre_eV": -5.91, "lower_mark_eV": -9.5, "upper_mark_eV": -2.7}, "H 1s": {"electrons_per_atom": 0.6, "centre_eV": -7.2, "lower_mark_eV": -10.1, "upper_mark_eV": -4.3}, "I 5p": {"electrons_per_atom": 5.6, "centre_eV": -2.22, "lower_mark_eV": -3.6, "upper_mark_eV": -0.4}}, "shares_within_0.3_eV_of_the_valence_band_top_percent": {"Cu 3d": 70, "I 5p": 16, "N 2p": 7, "C 2p": 2, "H 1s": 1, "the rest": 4}, "shares_within_0.3_eV_of_the_conduction_band_bottom_percent": {"C 2p": 66, "N 2p": 22, "Cu 3d": 2, "O 2p": 2, "H 1s": 2, "I 5p": 1, "the rest": 6}, "shares_of_the_highest_filled_state_percent": {"Cu 3d": 60, "I 5p": 32, "N 2p": 3, "C 2p": 2, "the rest": 3}, "shares_of_the_lowest_empty_state_percent": {"C 2p": 63, "N 2p": 23, "H 1s": 3, "Cu 3d": 3, "I 5p": 1, "O 2p": 1, "the rest": 6}}, "structure": {"cell": {"a": 8.008, "b": 9.276, "c": 9.716, "alpha": 90.19, "beta": 73.58, "gamma": 64.43}, "sites": [["Cu", "2i", 0.079, 0.0336, 0.0867], ["C", "2i", 0.0149, 0.2328, 0.7567], ["C", "2i", 0.0451, 0.3513, 0.1592], ["C", "2i", 0.0934, 0.4789, 0.1603], ["C", "2i", 0.1286, 0.7963, 0.2967], ["C", "2i", 0.1257, 0.3962, 0.598], ["C", "2i", 0.2299, 0.6971, 0.3819], ["C", "2i", 0.2523, 0.471, 0.0488], ["C", "2i", 0.2513, 0.9756, 0.3213], ["C", "2i", 0.3083, 0.2092, 0.956], ["C", "2i", 0.3407, 0.7433, 0.4419], ["C", "2i", 0.3582, 0.335, 0.9446], ["C", "2i", 0.347, 0.8878, 0.4141], ["O", "2i", 0.2264, 0.2837, 0.4996], ["N", "2i", 0.0189, 0.3857, 0.731], ["N", "2i", 0.1529, 0.2176, 0.0616], ["N", "2i", 0.1467, 0.9303, 0.2606], ["H", "2i", 0.0121, 0.7771, 0.128], ["H", "2i", 0.0864, 0.6442, 0.7651], ["H", "2i", 0.1602, 0.1358, 0.7003], ["H", "2i", 0.1079, 0.5194, 0.5872], ["H", "2i", 0.2233, 0.584, 0.3986], ["H", "2i", 0.2932, 0.5685, 0.0416], ["H", "2i", 0.2596, 0.0858, 0.293], ["H", "2i", 0.3904, 0.0985, 0.8795], ["H", "2i", 0.4188, 0.67, 0.5109], ["H", "2i", 0.4279, 0.9304, 0.461], ["H", "2i", 0.4816, 0.326, 0.8563], ["I", "2i", 0.3038, 0.8214, 0.8492]], "relaxed_in": "r²SCAN+rVV10", "starting_structure": "a measured one from the Crystallography Open Database"}, "ground_state": {"method": "r²SCAN+rVV10", "program": "our DFT code", "energy_above_hull_meV_per_atom": 222, "magnetic_order": "none"}, "notes_on_the_results": {"notes": ["What a shell has below the lowest energy that is counted, as in the 2s bands of N, O and F, is left out, so its count can be short. That limit may run through a band here, so the marks and centres of H 1s may depend on it."]}, "run_times": {"this_property": ["Our DFT code, r²SCAN+rVV10 single point with density of states (58 atoms, 36 k-points, 336-point k-mesh for the density of states): 2.5 min on 16 vCPUs (AMD EPYC)."]}}